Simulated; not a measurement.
{"material": "amorphous CaSiO₃ on 4H-SiC", "family": "amorphous insulators on GaN and silicon carbide", "design": {"channel": "4H-SiC", "host": "Si", "guest": "Ca", "share": 0.5, "nitrogen": 0}, "what": "one periodic stack of amorphous CaSiO₃ and 4H-SiC(0001), with two interfaces", "formula": "Ca21C120H24O75Si141", "method": "Quenched from the melt with the learned potential PET-MAD, and partly relaxed in r²SCAN with the channel's inner planes held. The barriers use this stack's line-up, HSE06 edges for the channel, and dielectric-dependent PBE0 edges for the vibrating glass. The channel is two mirrored halves, whose backs are capped with hydrogen and face each other across a gap.", "check_against_measurements": {"summary": "Barriers for holes were compared with 18 photoemission values from three groups, mostly of simple oxides on GaN. A change of insulator within one group's values was 0.63 eV off, against 1.03 eV for predicting no change, but among the metal oxides alone it was hardly better than predicting no change. Barriers for electrons failed the same check (1.6 eV off, no better than no change), and oxynitrides, the interface's own dipole and the other properties are unchecked.", "properties": {"barrier for holes": {"bar": "missed, with an error in a change of 0.63 eV, where 0.5 was allowed and predicting no change gives 1.03", "least_change_taken_as_resolved": "0.65 eV"}}, "failed": {"barrier for electrons": "an error in a change of 1.63 eV, against a bar of 0.50 and 1.60 for predicting no change"}}, "known_limit": "Against 12 measured cases on GaN and SiC, ten of this method's conduction edges were within about 0.8 eV, as often high as low. MgO's was about 3 eV too low, and that of an oxide of Al and Ti 1.5 eV too high. So a change in the barrier for electrons between insulators was no better than predicting none.", "caveats": ["By our own rule, a cell is partly crystallised if its cations' strongest Bragg peak is over half a perfect crystal's. Glassy ones have 0.15 to 0.4 of it, and some lie between.", "The hybrid's gaps of these glasses can miss those of real films by about 2 eV either way. Silica's is 9.9 eV against a measured 8.9 (Afanas'ev and Stesmans, 2000), and MgO's barriers on GaN are 2.3 eV for holes and 0.1 for electrons, against a measured 1.2 and 2.8 (Supardan and colleagues, 2019)."], "against_photoemission": "This very pair wasn't compared. In the check's SiO₂ on 4H-SiC, the insulator's conduction edge over the channel's valence edge is 0.13 eV above one group's measured value, and the barrier for holes is 0.88 eV above one group's measured value. This design may miss by another amount.", "quench_ps": 13.8, "partly_crystallised": false, "strongest_bragg_peak_of_the_cations": 0.192, "barriers_ev": {"electrons": 2.452, "holes": 1.755}, "r2scan_gap_at_one_k_point_ev": 2.333, "largest_force_left_ev_angstrom": 0.239, "structure_from_learned_potential": {"lattice_angstrom": [[9.228, 5.328, 0.0], [-9.228, 5.328, 0.0], [0.0, 0.0, 47.083]], "sites_fractional": [["Si", 0.9972, 0.4986, 0.5844], ["Si", 0.168, 0.8315, 0.5824], ["Si", 0.9967, 0.9994, 0.582], ["Si", 0.1694, 0.3395, 0.5842], ["Si", 0.3333, 0.6673, 0.58], ["Si", 0.3353, 0.17, 0.5814], ["Si", 0.5027, 0.5011, 0.5806], ["Si", 0.6683, 0.834, 0.5803], ["Si", 0.4994, 0.9986, 0.5808], ["Si", 0.6665, 0.3344, 0.5821], ["Si", 0.8344, 0.6627, 0.5863], ["Si", 0.8348, 0.1661, 0.5822], ["C", 0.1652, 0.6658, 0.5686], ["C", 0.3329, 0.0011, 0.5689], ["C", 0.1662, 0.1683, 0.5704], ["C", 0.3349, 0.501, 0.5688], ["C", 0.5014, 0.8341, 0.5676], ["C", 0.5006, 0.3334, 0.5676], ["C", 0.6695, 0.6675, 0.5693], ["C", 0.834, 0.0009, 0.5676], ["C", 0.6674, 0.167, 0.5698], ["C", 0.8317, 0.4985, 0.5693], ["C", 0.0011, 0.8334, 0.5707], ["C", 0.001, 0.3329, 0.5698], ["Si", 0.1655, 0.6662, 0.5286], ["Si", 0.3329, 0.0001, 0.5284], ["Si", 0.1662, 0.1671, 0.5291], ["Si", 0.3331, 0.4999, 0.5285], ["Si", 0.5003, 0.8334, 0.5278], ["Si", 0.5005, 0.3335, 0.528], ["Si", 0.6677, 0.6666, 0.5289], ["Si", 0.8338, 0.0004, 0.528], ["Si", 0.6672, 0.1672, 0.5287], ["Si", 0.833, 0.5, 0.5293], ["Si", 0.9999, 0.8326, 0.5294], ["Si", 0.0003, 0.3334, 0.5293], ["C", 0.1667, 0.5, 0.5153], ["C", 0.3333, 0.8333, 0.5153], ["C", 0.1667, 1.0, 0.5153], ["C", 0.3333, 0.3333, 0.5153], ["C", 0.5, 0.6667, 0.5153], ["C", 0.5, 0.1667, 0.5153], ["C", 0.6667, 0.5, 0.5153], ["C", 0.8333, 0.8333, 0.5153], ["C", 0.6667, 1.0, 0.5153], ["C", 0.8333, 0.3333, 0.5153], ["C", 0.0, 0.6667, 0.5153], ["C", 0.0, 0.1667, 0.5153], ["Si", 0.1667, 0.5, 0.4751], ["Si", 0.3333, 0.8333, 0.4751], ["Si", 0.1667, 1.0, 0.4751], ["Si", 0.3333, 0.3333, 0.4751], ["Si", 0.5, 0.6667, 0.4751], ["Si", 0.5, 0.1667, 0.4751], ["Si", 0.6667, 0.5, 0.4751], ["Si", 0.8333, 0.8333, 0.4751], ["Si", 0.6667, 1.0, 0.4751], ["Si", 0.8333, 0.3333, 0.4751], ["Si", 0.0, 0.6667, 0.4751], ["Si", 0.0, 0.1667, 0.4751], ["C", 0.1667, 0.6667, 0.4617], ["C", 0.3333, 0.0, 0.4617], ["C", 0.1667, 0.1667, 0.4617], ["C", 0.3333, 0.5, 0.4617], ["C", 0.5, 0.8333, 0.4617], ["C", 0.5, 0.3333, 0.4617], ["C", 0.6667, 0.6667, 0.4617], ["C", 0.8333, 0.0, 0.4617], ["C", 0.6667, 0.1667, 0.4617], ["C", 0.8333, 0.5, 0.4617], ["C", 0.0, 0.8333, 0.4617], ["C", 0.0, 0.3333, 0.4617], ["Si", 0.1667, 0.6667, 0.4216], ["Si", 0.3333, 0.0, 0.4216], ["Si", 0.1667, 0.1667, 0.4216], ["Si", 0.3333, 0.5, 0.4216], ["Si", 0.5, 0.8333, 0.4216], ["Si", 0.5, 0.3333, 0.4216], ["Si", 0.6667, 0.6667, 0.4216], ["Si", 0.8333, 0.0, 0.4216], ["Si", 0.6667, 0.1667, 0.4216], ["Si", 0.8333, 0.5, 0.4216], ["Si", 0.0, 0.8333, 0.4216], ["Si", 0.0, 0.3333, 0.4216], ["C", 1.0, 0.5, 0.4084], ["C", 0.1667, 0.8333, 0.4084], ["C", 0.0, 0.0, 0.4084], ["C", 0.1667, 0.3333, 0.4084], ["C", 0.3333, 0.6667, 0.4084], ["C", 0.3333, 0.1667, 0.4084], ["C", 0.5, 0.5, 0.4084], ["C", 0.6667, 0.8333, 0.4084], ["C", 0.5, 1.0, 0.4084], ["C", 0.6667, 0.3333, 0.4084], ["C", 0.8333, 0.6667, 0.4084], ["C", 0.8333, 0.1667, 0.4084], ["Si", 1.0, 0.5, 0.3681], ["Si", 0.1667, 0.8333, 0.3681], ["Si", 0.0, 0.0, 0.3681], ["Si", 0.1667, 0.3333, 0.3681], ["Si", 0.3333, 0.6667, 0.3681], ["Si", 0.3333, 0.1667, 0.3681], ["Si", 0.5, 0.5, 0.3681], ["Si", 0.6667, 0.8333, 0.3681], ["Si", 0.5, 1.0, 0.3681], ["Si", 0.6667, 0.3333, 0.3681], ["Si", 0.8333, 0.6667, 0.3681], ["Si", 0.8333, 0.1667, 0.3681], ["C", 0.1667, 0.6667, 0.3547], ["C", 0.3333, 0.0, 0.3547], ["C", 0.1667, 0.1667, 0.3547], ["C", 0.3333, 0.5, 0.3547], ["C", 0.5, 0.8333, 0.3547], ["C", 0.5, 0.3333, 0.3547], ["C", 0.6667, 0.6667, 0.3547], ["C", 0.8333, 0.0, 0.3547], ["C", 0.6667, 0.1667, 0.3547], ["C", 0.8333, 0.5, 0.3547], ["C", 0.0, 0.8333, 0.3547], ["C", 0.0, 0.3333, 0.3547], ["H", 0.1667, 0.6667, 0.332], ["H", 0.3333, 0.0, 0.332], ["H", 0.1667, 0.1667, 0.332], ["H", 0.3333, 0.5, 0.332], ["H", 0.5, 0.8333, 0.332], ["H", 0.5, 0.3333, 0.332], ["H", 0.6667, 0.6667, 0.332], ["H", 0.8333, 0.0, 0.332], ["H", 0.6667, 0.1667, 0.332], ["H", 0.8333, 0.5, 0.332], ["H", 0.0, 0.8333, 0.332], ["H", 0.0, 0.3333, 0.332], ["Si", 0.0001, 0.5133, 0.9971], ["Si", 0.1611, 0.8311, 0.0014], ["Si", 0.0, 0.0056, 0.0029], ["Si", 0.1669, 0.3359, 0.9984], ["Si", 0.3325, 0.6758, 0.9984], ["Si", 0.3307, 0.1631, 0.9974], ["Si", 0.4953, 0.5034, 0.997], ["Si", 0.6684, 0.838, 0.0002], ["Si", 0.5024, 0.0046, 0.0023], ["Si", 0.668, 0.3372, 0.001], ["Si", 0.8358, 0.6749, 0.0012], ["Si", 0.8324, 0.1709, 0.0036], ["C", 0.1652, 0.668, 0.0138], ["C", 0.3322, 0.9993, 0.013], ["C", 0.1689, 0.1707, 0.0132], ["C", 0.3318, 0.5051, 0.012], ["C", 0.5026, 0.8373, 0.013], ["C", 0.4977, 0.3351, 0.0111], ["C", 0.665, 0.6695, 0.0121], ["C", 0.8319, 0.0034, 0.0149], ["C", 0.6669, 0.1711, 0.0152], ["C", 0.8333, 0.5055, 0.013], ["C", 0.9997, 0.8388, 0.0149], ["C", 0.9999, 0.341, 0.0112], ["Si", 0.1662, 0.666, 0.0534], ["Si", 0.3329, 0.9999, 0.0534], ["Si", 0.1681, 0.1679, 0.0533], ["Si", 0.333, 0.5008, 0.0525], ["Si", 0.5001, 0.8333, 0.0535], ["Si", 0.4989, 0.3338, 0.0525], ["Si", 0.6657, 0.6667, 0.0531], ["Si", 0.8326, 0.0001, 0.0546], ["Si", 0.6666, 0.1674, 0.0547], ["Si", 0.8338, 0.5011, 0.0534], ["Si", 0.0002, 0.8342, 0.0544], ["Si", 0.0008, 0.336, 0.0529], ["C", 0.1667, 0.5, 0.0667], ["C", 0.3333, 0.8333, 0.0667], ["C", 0.1667, 1.0, 0.0667], ["C", 0.3333, 0.3333, 0.0667], ["C", 0.5, 0.6667, 0.0667], ["C", 0.5, 0.1667, 0.0667], ["C", 0.6667, 0.5, 0.0667], ["C", 0.8333, 0.8333, 0.0667], ["C", 0.6667, 1.0, 0.0667], ["C", 0.8333, 0.3333, 0.0667], ["C", 0.0, 0.6667, 0.0667], ["C", 0.0, 0.1667, 0.0667], ["Si", 0.1667, 0.5, 0.107], ["Si", 0.3333, 0.8333, 0.107], ["Si", 0.1667, 1.0, 0.107], ["Si", 0.3333, 0.3333, 0.107], ["Si", 0.5, 0.6667, 0.107], ["Si", 0.5, 0.1667, 0.107], ["Si", 0.6667, 0.5, 0.107], ["Si", 0.8333, 0.8333, 0.107], ["Si", 0.6667, 1.0, 0.107], ["Si", 0.8333, 0.3333, 0.107], ["Si", 0.0, 0.6667, 0.107], ["Si", 0.0, 0.1667, 0.107], ["C", 0.1667, 0.6667, 0.1203], ["C", 0.3333, 0.0, 0.1203], ["C", 0.1667, 0.1667, 0.1203], ["C", 0.3333, 0.5, 0.1203], ["C", 0.5, 0.8333, 0.1203], ["C", 0.5, 0.3333, 0.1203], ["C", 0.6667, 0.6667, 0.1203], ["C", 0.8333, 0.0, 0.1203], ["C", 0.6667, 0.1667, 0.1203], ["C", 0.8333, 0.5, 0.1203], ["C", 0.0, 0.8333, 0.1203], ["C", 0.0, 0.3333, 0.1203], ["Si", 0.1667, 0.6667, 0.1604], ["Si", 0.3333, 0.0, 0.1604], ["Si", 0.1667, 0.1667, 0.1604], ["Si", 0.3333, 0.5, 0.1604], ["Si", 0.5, 0.8333, 0.1604], ["Si", 0.5, 0.3333, 0.1604], ["Si", 0.6667, 0.6667, 0.1604], ["Si", 0.8333, 0.0, 0.1604], ["Si", 0.6667, 0.1667, 0.1604], ["Si", 0.8333, 0.5, 0.1604], ["Si", 0.0, 0.8333, 0.1604], ["Si", 0.0, 0.3333, 0.1604], ["C", 1.0, 0.5, 0.1737], ["C", 0.1667, 0.8333, 0.1737], ["C", 0.0, 0.0, 0.1737], ["C", 0.1667, 0.3333, 0.1737], ["C", 0.3333, 0.6667, 0.1737], ["C", 0.3333, 0.1667, 0.1737], ["C", 0.5, 0.5, 0.1737], ["C", 0.6667, 0.8333, 0.1737], ["C", 0.5, 1.0, 0.1737], ["C", 0.6667, 0.3333, 0.1737], ["C", 0.8333, 0.6667, 0.1737], ["C", 0.8333, 0.1667, 0.1737], ["Si", 1.0, 0.5, 0.2139], ["Si", 0.1667, 0.8333, 0.2139], ["Si", 0.0, 0.0, 0.2139], ["Si", 0.1667, 0.3333, 0.2139], ["Si", 0.3333, 0.6667, 0.2139], ["Si", 0.3333, 0.1667, 0.2139], ["Si", 0.5, 0.5, 0.2139], ["Si", 0.6667, 0.8333, 0.2139], ["Si", 0.5, 1.0, 0.2139], ["Si", 0.6667, 0.3333, 0.2139], ["Si", 0.8333, 0.6667, 0.2139], ["Si", 0.8333, 0.1667, 0.2139], ["C", 0.1667, 0.6667, 0.2273], ["C", 0.3333, 0.0, 0.2273], ["C", 0.1667, 0.1667, 0.2273], ["C", 0.3333, 0.5, 0.2273], ["C", 0.5, 0.8333, 0.2273], ["C", 0.5, 0.3333, 0.2273], ["C", 0.6667, 0.6667, 0.2273], ["C", 0.8333, 0.0, 0.2273], ["C", 0.6667, 0.1667, 0.2273], ["C", 0.8333, 0.5, 0.2273], ["C", 0.0, 0.8333, 0.2273], ["C", 0.0, 0.3333, 0.2273], ["H", 0.1667, 0.6667, 0.25], ["H", 0.3333, 0.0, 0.25], ["H", 0.1667, 0.1667, 0.25], ["H", 0.3333, 0.5, 0.25], ["H", 0.5, 0.8333, 0.25], ["H", 0.5, 0.3333, 0.25], ["H", 0.6667, 0.6667, 0.25], ["H", 0.8333, 0.0, 0.25], ["H", 0.6667, 0.1667, 0.25], ["H", 0.8333, 0.5, 0.25], ["H", 0.0, 0.8333, 0.25], ["H", 0.0, 0.3333, 0.25], ["O", 0.7653, 0.35, 0.8045], ["Ca", 0.1538, 0.1491, 0.9349], ["Si", 0.8426, 0.0742, 0.8169], ["O", 0.3429, 0.6885, 0.6148], ["Si", 0.6663, 0.1708, 0.9519], ["O", 0.6836, 0.3162, 0.9664], ["O", 0.4928, 0.5156, 0.9627], ["Ca", 0.5823, 0.11, 0.6579], ["O", 0.6831, 0.8532, 0.6153], ["O", 0.9726, 0.001, 0.6175], ["O", 0.035, 0.8284, 0.7369], ["O", 0.1033, 0.4369, 0.6682], ["Ca", 0.2424, 0.6193, 0.6991], ["O", 0.3362, 0.7027, 0.9645], ["Si", 0.1415, 0.9133, 0.8906], ["O", 0.4735, 0.4706, 0.7158], ["O", 0.0232, 0.6077, 0.7028], ["Ca", 0.4398, 0.4185, 0.83], ["Si", 0.2226, 0.4869, 0.8746], ["O", 0.9949, 0.4949, 0.6176], ["O", 0.2845, 0.3366, 0.7782], ["O", 0.9773, 0.0133, 0.9681], ["Ca", 0.5701, 0.4105, 0.7566], ["Si", 0.5314, 0.7028, 0.8717], ["O", 0.6705, 0.706, 0.7453], ["O", 0.6654, 0.1576, 0.9192], ["Si", 0.1091, 0.0072, 0.7389], ["Ca", 0.669, 0.765, 0.7972], ["O", 0.6346, 0.3202, 0.6178], ["O", 0.8013, 0.1777, 0.7256], ["O", 0.7464, 0.2968, 0.6812], ["Ca", 0.6794, 0.6399, 0.9336], ["O", 0.2588, 0.8545, 0.7103], ["O", 0.8817, 0.1589, 0.8492], ["O", 0.4347, 0.2046, 0.783], ["O", 0.1447, 0.4014, 0.7342], ["Si", 0.5041, 0.4849, 0.6811], ["O", 0.0323, 0.8574, 0.8645], ["O", 0.146, 0.4945, 0.7852], ["O", 0.0784, 0.8409, 0.9223], ["O", 0.8373, 0.6551, 0.6196], ["Ca", 0.8177, 0.8349, 0.7046], ["O", 0.1348, 0.8101, 0.9674], ["O", 0.1442, 0.0389, 0.7731], ["O", 0.7209, 0.3624, 0.7366], ["O", 0.6516, 0.5325, 0.798], ["O", 0.654, 0.6304, 0.6762], ["Ca", 0.8198, 0.6406, 0.8714], ["Ca", 0.0817, 0.1206, 0.854], ["O", 0.4921, 0.7267, 0.7065], ["Ca", 0.8639, 0.2169, 0.8935], ["O", 0.8903, 0.0553, 0.9207], ["O", 0.9056, 0.6184, 0.826], ["Ca", 0.9021, 0.5201, 0.6577], ["Si", 0.0776, 0.7744, 0.7071], ["Si", 0.2334, 0.4508, 0.7636], ["O", 0.1119, 0.4008, 0.9004], ["O", 0.9966, 0.0454, 0.7255], ["Si", 0.3232, 0.8064, 0.8611], ["Si", 0.1958, 0.3747, 0.6533], ["O", 0.3177, 0.1363, 0.9634], ["Ca", 0.9998, 0.2285, 0.701], ["Ca", 0.9059, 0.3399, 0.7612], ["O", 0.3186, 0.8869, 0.8331], ["Si", 0.3384, 0.8263, 0.6296], ["O", 0.3574, 0.061, 0.6709], ["Ca", 0.016, 0.4063, 0.823], ["Ca", 0.3265, 0.9312, 0.9385], ["O", 0.8075, 0.1454, 0.9664], ["Ca", 0.1506, 0.0194, 0.6519], ["Si", 0.5137, 0.6364, 0.7309], ["O", 0.1888, 0.3608, 0.6183], ["O", 0.4807, 0.9767, 0.6158], ["Si", 0.2757, 0.1831, 0.7885], ["O", 0.6508, 0.4299, 0.8477], ["O", 0.8229, 0.1382, 0.6174], ["O", 0.9359, 0.2073, 0.7957], ["O", 0.1493, 0.2176, 0.6657], ["O", 0.6969, 0.8618, 0.964], ["O", 0.1631, 0.3264, 0.9642], ["Ca", 0.0733, 0.8592, 0.8165], ["O", 0.208, 0.6256, 0.8619], ["O", 0.3978, 0.5916, 0.7573], ["Si", 0.3575, 0.0311, 0.7042], ["O", 0.2463, 0.1574, 0.8222], ["O", 0.2698, 0.092, 0.7234], ["O", 0.3871, 0.5635, 0.8894], ["O", 0.8565, 0.6951, 0.9665], ["O", 0.2745, 0.8728, 0.8888], ["O", 0.6653, 0.7248, 0.8911], ["Si", 0.8245, 0.9953, 0.6307], ["Si", 0.8389, 0.0113, 0.9521], ["O", 0.2066, 0.3819, 0.849], ["O", 0.5269, 0.029, 0.967], ["O", 0.5039, 0.4825, 0.6155], ["O", 0.1978, 0.838, 0.618], ["O", 0.3789, 0.8192, 0.6613], ["O", 0.3683, 0.4941, 0.6651], ["O", 0.205, 0.0853, 0.894], ["O", 0.7898, 0.9717, 0.6637], ["O", 0.0197, 0.8375, 0.6824], ["O", 0.8639, 0.5968, 0.9191], ["Ca", 0.5462, 0.1056, 0.8096], ["O", 0.5389, 0.6565, 0.8398], ["Si", 0.4986, 0.3399, 0.6293], ["Si", 0.7452, 0.4804, 0.8179], ["Si", 0.9804, 0.684, 0.945], ["O", 0.995, 0.544, 0.9625], ["O", 0.528, 0.1037, 0.7128], ["O", 0.671, 0.9864, 0.8089], ["Si", 0.7028, 0.2417, 0.714], ["Ca", 0.546, 0.7444, 0.6569], ["O", 0.4798, 0.8263, 0.872], ["Ca", 0.291, 0.5192, 0.9375], ["O", 0.3526, 0.1926, 0.617], ["O", 0.5053, 0.3514, 0.6635], ["O", 0.8974, 0.9532, 0.819]]}, "structure_after_r2scan": {"lattice_angstrom": [[9.228, 5.328, 0.0], [-9.228, 5.328, 0.0], [0.0, 0.0, 47.083]], "sites_fractional": [["Si", 0.9975, 0.4964, 0.5847], ["Si", 0.1683, 0.8297, 0.5818], ["Si", 0.9965, 0.9969, 0.5812], ["Si", 0.1673, 0.3327, 0.584], ["Si", 0.3328, 0.6643, 0.5799], ["Si", 0.3359, 0.1671, 0.5809], ["Si", 0.5027, 0.5, 0.5807], ["Si", 0.6666, 0.832, 0.5804], ["Si", 0.4991, 0.9974, 0.5804], ["Si", 0.6689, 0.3346, 0.5816], ["Si", 0.8377, 0.668, 0.5859], ["Si", 0.8346, 0.1624, 0.5829], ["C", 0.1651, 0.6632, 0.5686], ["C", 0.3332, 0.9994, 0.5683], ["C", 0.1667, 0.1657, 0.5699], ["C", 0.3335, 0.4975, 0.5692], ["C", 0.5004, 0.8321, 0.5675], ["C", 0.5016, 0.3329, 0.5676], ["C", 0.6686, 0.6663, 0.5692], ["C", 0.8326, 0.9984, 0.5675], ["C", 0.6683, 0.1659, 0.57], ["C", 0.8337, 0.5, 0.5696], ["C", 0.0034, 0.8335, 0.5696], ["C", 0.0003, 0.3302, 0.5702], ["Si", 0.1653, 0.6656, 0.5287], ["Si", 0.3327, 0.9998, 0.5283], ["Si", 0.1663, 0.1665, 0.529], ["Si", 0.3329, 0.4993, 0.5286], ["Si", 0.5002, 0.833, 0.5279], ["Si", 0.5007, 0.3336, 0.528], ["Si", 0.6675, 0.6664, 0.529], ["Si", 0.8333, 0.9999, 0.5281], ["Si", 0.6676, 0.167, 0.5289], ["Si", 0.8334, 0.5003, 0.5295], ["Si", 0.0006, 0.8328, 0.5291], ["Si", 0.9999, 0.3326, 0.5295], ["C", 0.1667, 0.5, 0.5153], ["C", 0.3333, 0.8333, 0.5153], ["C", 0.1667, 1.0, 0.5153], ["C", 0.3333, 0.3333, 0.5153], ["C", 0.5, 0.6667, 0.5153], ["C", 0.5, 0.1667, 0.5153], ["C", 0.6667, 0.5, 0.5153], ["C", 0.8333, 0.8333, 0.5153], ["C", 0.6667, 1.0, 0.5153], ["C", 0.8333, 0.3333, 0.5153], ["C", 0.0, 0.6667, 0.5153], ["C", 0.0, 0.1667, 0.5153], ["Si", 0.1667, 0.5, 0.4751], ["Si", 0.3333, 0.8333, 0.4751], ["Si", 0.1667, 1.0, 0.4751], ["Si", 0.3333, 0.3333, 0.4751], ["Si", 0.5, 0.6667, 0.4751], ["Si", 0.5, 0.1667, 0.4751], ["Si", 0.6667, 0.5, 0.4751], ["Si", 0.8333, 0.8333, 0.4751], ["Si", 0.6667, 1.0, 0.4751], ["Si", 0.8333, 0.3333, 0.4751], ["Si", 0.0, 0.6667, 0.4751], ["Si", 0.0, 0.1667, 0.4751], ["C", 0.1667, 0.6667, 0.4617], ["C", 0.3333, 0.0, 0.4617], ["C", 0.1667, 0.1667, 0.4617], ["C", 0.3333, 0.5, 0.4617], ["C", 0.5, 0.8333, 0.4617], ["C", 0.5, 0.3333, 0.4617], ["C", 0.6667, 0.6667, 0.4617], ["C", 0.8333, 0.0, 0.4617], ["C", 0.6667, 0.1667, 0.4617], ["C", 0.8333, 0.5, 0.4617], ["C", 0.0, 0.8333, 0.4617], ["C", 0.0, 0.3333, 0.4617], ["Si", 0.1667, 0.6667, 0.4216], ["Si", 0.3333, 0.0, 0.4216], ["Si", 0.1667, 0.1667, 0.4216], ["Si", 0.3333, 0.5, 0.4216], ["Si", 0.5, 0.8333, 0.4216], ["Si", 0.5, 0.3333, 0.4216], ["Si", 0.6667, 0.6667, 0.4216], ["Si", 0.8333, 0.0, 0.4216], ["Si", 0.6667, 0.1667, 0.4216], ["Si", 0.8333, 0.5, 0.4216], ["Si", 0.0, 0.8333, 0.4216], ["Si", 0.0, 0.3333, 0.4216], ["C", 1.0, 0.5, 0.4084], ["C", 0.1667, 0.8333, 0.4084], ["C", 0.0, 0.0, 0.4084], ["C", 0.1667, 0.3333, 0.4084], ["C", 0.3333, 0.6667, 0.4084], ["C", 0.3333, 0.1667, 0.4084], ["C", 0.5, 0.5, 0.4084], ["C", 0.6667, 0.8333, 0.4084], ["C", 0.5, 1.0, 0.4084], ["C", 0.6667, 0.3333, 0.4084], ["C", 0.8333, 0.6667, 0.4084], ["C", 0.8333, 0.1667, 0.4084], ["Si", 1.0, 0.5, 0.3681], ["Si", 0.1667, 0.8333, 0.3681], ["Si", 0.0, 0.0, 0.3681], ["Si", 0.1667, 0.3333, 0.3681], ["Si", 0.3333, 0.6667, 0.3681], ["Si", 0.3333, 0.1667, 0.3681], ["Si", 0.5, 0.5, 0.3681], ["Si", 0.6667, 0.8333, 0.3681], ["Si", 0.5, 1.0, 0.3681], ["Si", 0.6667, 0.3333, 0.3681], ["Si", 0.8333, 0.6667, 0.3681], ["Si", 0.8333, 0.1667, 0.3681], ["C", 0.1667, 0.6667, 0.3547], ["C", 0.3333, 0.0, 0.3547], ["C", 0.1667, 0.1667, 0.3547], ["C", 0.3333, 0.5, 0.3547], ["C", 0.5, 0.8333, 0.3547], ["C", 0.5, 0.3333, 0.3547], ["C", 0.6667, 0.6667, 0.3547], ["C", 0.8333, 0.0, 0.3547], ["C", 0.6667, 0.1667, 0.3547], ["C", 0.8333, 0.5, 0.3547], ["C", 0.0, 0.8333, 0.3547], ["C", 0.0, 0.3333, 0.3547], ["H", 0.1667, 0.6667, 0.332], ["H", 0.3333, 0.0, 0.332], ["H", 0.1667, 0.1667, 0.332], ["H", 0.3333, 0.5, 0.332], ["H", 0.5, 0.8333, 0.332], ["H", 0.5, 0.3333, 0.332], ["H", 0.6667, 0.6667, 0.332], ["H", 0.8333, 0.0, 0.332], ["H", 0.6667, 0.1667, 0.332], ["H", 0.8333, 0.5, 0.332], ["H", 0.0, 0.8333, 0.332], ["H", 0.0, 0.3333, 0.332], ["Si", 0.9991, 0.5071, 0.9983], ["Si", 0.1642, 0.8355, 0.0006], ["Si", 0.9999, 0.0024, 0.0025], ["Si", 0.1665, 0.3328, 0.9984], ["Si", 0.3316, 0.6731, 0.9982], ["Si", 0.3334, 0.1635, 0.9977], ["Si", 0.4938, 0.5002, 0.9971], ["Si", 0.667, 0.8344, 0.0004], ["Si", 0.5007, 0.0019, 0.0024], ["Si", 0.6673, 0.3334, 0.0009], ["Si", 0.8369, 0.67, 0.0004], ["Si", 0.832, 0.1674, 0.0033], ["C", 0.1644, 0.6675, 0.0132], ["C", 0.3342, 0.0005, 0.0138], ["C", 0.1685, 0.1681, 0.013], ["C", 0.3306, 0.5026, 0.0121], ["C", 0.5016, 0.8348, 0.013], ["C", 0.4993, 0.3344, 0.0115], ["C", 0.6661, 0.6669, 0.0117], ["C", 0.8317, 0.001, 0.0146], ["C", 0.6672, 0.1682, 0.0151], ["C", 0.8329, 0.5017, 0.0131], ["C", 0.9978, 0.8356, 0.0145], ["C", 0.9994, 0.3372, 0.0115], ["Si", 0.1661, 0.6661, 0.0531], ["Si", 0.3333, 0.0001, 0.0535], ["Si", 0.168, 0.1672, 0.0532], ["Si", 0.3327, 0.5003, 0.0525], ["Si", 0.4999, 0.8328, 0.0534], ["Si", 0.4993, 0.3335, 0.0525], ["Si", 0.6661, 0.6662, 0.0529], ["Si", 0.8326, 0.9997, 0.0544], ["Si", 0.6665, 0.1669, 0.0546], ["Si", 0.8335, 0.5005, 0.0534], ["Si", 0.9996, 0.8336, 0.054], ["Si", 0.0006, 0.3351, 0.053], ["C", 0.1667, 0.5, 0.0667], ["C", 0.3333, 0.8333, 0.0667], ["C", 0.1667, 1.0, 0.0667], ["C", 0.3333, 0.3333, 0.0667], ["C", 0.5, 0.6667, 0.0667], ["C", 0.5, 0.1667, 0.0667], ["C", 0.6667, 0.5, 0.0667], ["C", 0.8333, 0.8333, 0.0667], ["C", 0.6667, 1.0, 0.0667], ["C", 0.8333, 0.3333, 0.0667], ["C", 0.0, 0.6667, 0.0667], ["C", 0.0, 0.1667, 0.0667], ["Si", 0.1667, 0.5, 0.107], ["Si", 0.3333, 0.8333, 0.107], ["Si", 0.1667, 1.0, 0.107], ["Si", 0.3333, 0.3333, 0.107], ["Si", 0.5, 0.6667, 0.107], ["Si", 0.5, 0.1667, 0.107], ["Si", 0.6667, 0.5, 0.107], ["Si", 0.8333, 0.8333, 0.107], ["Si", 0.6667, 1.0, 0.107], ["Si", 0.8333, 0.3333, 0.107], ["Si", 0.0, 0.6667, 0.107], ["Si", 0.0, 0.1667, 0.107], ["C", 0.1667, 0.6667, 0.1203], ["C", 0.3333, 0.0, 0.1203], ["C", 0.1667, 0.1667, 0.1203], ["C", 0.3333, 0.5, 0.1203], ["C", 0.5, 0.8333, 0.1203], ["C", 0.5, 0.3333, 0.1203], ["C", 0.6667, 0.6667, 0.1203], ["C", 0.8333, 0.0, 0.1203], ["C", 0.6667, 0.1667, 0.1203], ["C", 0.8333, 0.5, 0.1203], ["C", 0.0, 0.8333, 0.1203], ["C", 0.0, 0.3333, 0.1203], ["Si", 0.1667, 0.6667, 0.1604], ["Si", 0.3333, 0.0, 0.1604], ["Si", 0.1667, 0.1667, 0.1604], ["Si", 0.3333, 0.5, 0.1604], ["Si", 0.5, 0.8333, 0.1604], ["Si", 0.5, 0.3333, 0.1604], ["Si", 0.6667, 0.6667, 0.1604], ["Si", 0.8333, 0.0, 0.1604], ["Si", 0.6667, 0.1667, 0.1604], ["Si", 0.8333, 0.5, 0.1604], ["Si", 0.0, 0.8333, 0.1604], ["Si", 0.0, 0.3333, 0.1604], ["C", 1.0, 0.5, 0.1737], ["C", 0.1667, 0.8333, 0.1737], ["C", 0.0, 0.0, 0.1737], ["C", 0.1667, 0.3333, 0.1737], ["C", 0.3333, 0.6667, 0.1737], ["C", 0.3333, 0.1667, 0.1737], ["C", 0.5, 0.5, 0.1737], ["C", 0.6667, 0.8333, 0.1737], ["C", 0.5, 1.0, 0.1737], ["C", 0.6667, 0.3333, 0.1737], ["C", 0.8333, 0.6667, 0.1737], ["C", 0.8333, 0.1667, 0.1737], ["Si", 1.0, 0.5, 0.2139], ["Si", 0.1667, 0.8333, 0.2139], ["Si", 0.0, 0.0, 0.2139], ["Si", 0.1667, 0.3333, 0.2139], ["Si", 0.3333, 0.6667, 0.2139], ["Si", 0.3333, 0.1667, 0.2139], ["Si", 0.5, 0.5, 0.2139], ["Si", 0.6667, 0.8333, 0.2139], ["Si", 0.5, 1.0, 0.2139], ["Si", 0.6667, 0.3333, 0.2139], ["Si", 0.8333, 0.6667, 0.2139], ["Si", 0.8333, 0.1667, 0.2139], ["C", 0.1667, 0.6667, 0.2273], ["C", 0.3333, 0.0, 0.2273], ["C", 0.1667, 0.1667, 0.2273], ["C", 0.3333, 0.5, 0.2273], ["C", 0.5, 0.8333, 0.2273], ["C", 0.5, 0.3333, 0.2273], ["C", 0.6667, 0.6667, 0.2273], ["C", 0.8333, 0.0, 0.2273], ["C", 0.6667, 0.1667, 0.2273], ["C", 0.8333, 0.5, 0.2273], ["C", 0.0, 0.8333, 0.2273], ["C", 0.0, 0.3333, 0.2273], ["H", 0.1667, 0.6667, 0.25], ["H", 0.3333, 0.0, 0.25], ["H", 0.1667, 0.1667, 0.25], ["H", 0.3333, 0.5, 0.25], ["H", 0.5, 0.8333, 0.25], ["H", 0.5, 0.3333, 0.25], ["H", 0.6667, 0.6667, 0.25], ["H", 0.8333, 0.0, 0.25], ["H", 0.6667, 0.1667, 0.25], ["H", 0.8333, 0.5, 0.25], ["H", 0.0, 0.8333, 0.25], ["H", 0.0, 0.3333, 0.25], ["O", 0.7472, 0.2774, 0.8061], ["Ca", 0.1633, 0.146, 0.9357], ["Si", 0.8074, 0.9884, 0.818], ["O", 0.3427, 0.6827, 0.6149], ["Si", 0.663, 0.164, 0.9519], ["O", 0.6844, 0.3107, 0.9664], ["O", 0.4853, 0.508, 0.963], ["Ca", 0.5128, 0.0969, 0.6587], ["O", 0.6759, 0.8489, 0.6158], ["O", 0.969, 0.9931, 0.6161], ["O", 0.0062, 0.7453, 0.7405], ["O", 0.0686, 0.366, 0.6691], ["Ca", 0.2008, 0.5296, 0.7039], ["O", 0.3347, 0.6964, 0.9644], ["Si", 0.1156, 0.8268, 0.8932], ["O", 0.4585, 0.4137, 0.7162], ["O", 0.9842, 0.521, 0.7069], ["Ca", 0.4087, 0.3304, 0.8319], ["Si", 0.1942, 0.4279, 0.8745], ["O", 0.9936, 0.4903, 0.6181], ["O", 0.2416, 0.2428, 0.7791], ["O", 0.9772, 0.011, 0.9674], ["Ca", 0.5117, 0.3049, 0.757], ["Si", 0.5025, 0.6386, 0.87], ["O", 0.6441, 0.6533, 0.7468], ["O", 0.6563, 0.146, 0.9192], ["Si", 0.0818, 0.9231, 0.7432], ["Ca", 0.6362, 0.6779, 0.7975], ["O", 0.6425, 0.3262, 0.6174], ["O", 0.7699, 0.0915, 0.7237], ["O", 0.7101, 0.2275, 0.683], ["Ca", 0.6632, 0.6373, 0.9346], ["O", 0.2173, 0.7708, 0.7086], ["O", 0.8468, 0.0817, 0.8492], ["O", 0.393, 0.1207, 0.7895], ["O", 0.1241, 0.3224, 0.7339], ["Si", 0.4813, 0.4452, 0.6817], ["O", 0.0014, 0.7885, 0.868], ["O", 0.1109, 0.4071, 0.7849], ["O", 0.0632, 0.718, 0.9208], ["O", 0.851, 0.6842, 0.619], ["Ca", 0.7881, 0.7764, 0.7069], ["O", 0.1503, 0.8387, 0.9674], ["O", 0.1037, 0.9486, 0.7778], ["O", 0.6685, 0.253, 0.74], ["O", 0.6082, 0.4365, 0.7973], ["O", 0.6228, 0.598, 0.6771], ["Ca", 0.7711, 0.5705, 0.8708], ["Ca", 0.0306, 0.0284, 0.8591], ["O", 0.4426, 0.6535, 0.7112], ["Ca", 0.8354, 0.1742, 0.8913], ["O", 0.8742, 0.0278, 0.9196], ["O", 0.8615, 0.5526, 0.8258], ["Ca", 0.8927, 0.4293, 0.6605], ["Si", 0.0354, 0.6881, 0.7096], ["Si", 0.2025, 0.3638, 0.7645], ["O", 0.0809, 0.3604, 0.9005], ["O", 0.9817, 0.9725, 0.7278], ["Si", 0.2971, 0.7408, 0.8575], ["Si", 0.1723, 0.3181, 0.6531], ["O", 0.3283, 0.1461, 0.9637], ["Ca", 0.9758, 0.1453, 0.7001], ["Ca", 0.866, 0.2479, 0.7616], ["O", 0.2881, 0.8185, 0.8293], ["Si", 0.3396, 0.8221, 0.629], ["O", 0.2869, 0.0027, 0.6756], ["Ca", 0.9852, 0.3148, 0.8227], ["Ca", 0.3218, 0.9331, 0.9382], ["O", 0.8056, 0.1388, 0.9656], ["Ca", 0.0749, 0.9205, 0.6522], ["Si", 0.4845, 0.5695, 0.7337], ["O", 0.18, 0.338, 0.6185], ["O", 0.4775, 0.9746, 0.6153], ["Si", 0.2315, 0.0955, 0.7931], ["O", 0.62, 0.3482, 0.8482], ["O", 0.8258, 0.1318, 0.6181], ["O", 0.9009, 0.1157, 0.7956], ["O", 0.1286, 0.1591, 0.6632], ["O", 0.6949, 0.8548, 0.9642], ["O", 0.1581, 0.321, 0.9641], ["Ca", 0.0365, 0.7837, 0.8186], ["O", 0.1834, 0.561, 0.8581], ["O", 0.373, 0.5003, 0.761], ["Si", 0.3137, 0.9492, 0.7054], ["O", 0.1961, 0.0768, 0.8265], ["O", 0.2499, 0.0051, 0.7315], ["O", 0.3585, 0.511, 0.8895], ["O", 0.8523, 0.6717, 0.965], ["O", 0.2587, 0.8121, 0.8852], ["O", 0.6407, 0.6788, 0.8894], ["Si", 0.8233, 0.9851, 0.6309], ["Si", 0.8357, 0.0028, 0.9519], ["O", 0.174, 0.3057, 0.8523], ["O", 0.5238, 0.0243, 0.967], ["O", 0.5036, 0.4815, 0.616], ["O", 0.1971, 0.8317, 0.6176], ["O", 0.3892, 0.8258, 0.6604], ["O", 0.3388, 0.443, 0.6666], ["O", 0.1754, 0.9916, 0.9043], ["O", 0.8074, 0.9482, 0.6639], ["O", 0.9692, 0.7464, 0.6859], ["O", 0.7994, 0.5325, 0.9195], ["Ca", 0.5113, 0.0169, 0.8109], ["O", 0.5098, 0.5704, 0.8402], ["Si", 0.5013, 0.3376, 0.6279], ["Si", 0.7123, 0.401, 0.818], ["Si", 0.9303, 0.609, 0.942], ["O", 0.988, 0.52, 0.9626], ["O", 0.4888, 0.02, 0.7094], ["O", 0.637, 0.8993, 0.8094], ["Si", 0.6642, 0.1513, 0.7142], ["Ca", 0.5271, 0.7175, 0.6563], ["O", 0.4569, 0.7641, 0.866], ["Ca", 0.2563, 0.5116, 0.9368], ["O", 0.3607, 0.1878, 0.6162], ["O", 0.4987, 0.3243, 0.6624], ["O", 0.8614, 0.8685, 0.8224]]}, "definitions": "The barrier for holes is the channel's valence edge less the insulator's, and that for electrons is the insulator's conduction edge less the channel's. By our own rule, the glass's valence edge passes over one filled level for every 20 anions, which in oxides usually puts it 0.2 to 0.7 eV under the highest, and with nitrogen can put it further. Its conduction edge passes over up to as many empty levels that are spread over fewer than ten atoms.", "run_times": ["r²SCAN and HSE06 on the channel's crystal (8 atoms): 8 s on 16 vCPUs (Intel Xeon).", "melt, quench and vibrations of the glass with PET-MAD, 6 runs (115 atoms): 2,171 to 2,565 s each on 4 vCPUs (AMD EPYC).", "r²SCAN relaxation of the glass in the DFT code, 6 runs (115 atoms): 167 to 772 s each on 16 vCPUs (AMD EPYC, Intel Xeon).", "levels of the glass in the DFT code, once with HSE06 and twice with dielectric-dependent PBE0, 6 runs (115 atoms): 275 to 864 s each on 16 vCPUs (AMD EPYC, Intel Xeon).", "melt and quench of the insulator on the channel with PET-MAD, 10 runs (285 atoms): 817 to 3,492 s each on 16 vCPUs (AMD EPYC, Intel Xeon).", "r²SCAN relaxation of the stack in the DFT code, 10 runs (381 atoms): 195 to 561 s each on 16 vCPUs (AMD EPYC, Intel Xeon)."]}